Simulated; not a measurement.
{"formula": "BaWF6", "space_group": "C2/m", "property": "Bader charges", "method": {"name": "r²SCAN+U (U = 3 eV on W), with Bader's analysis of the density", "program": "our DFT code", "known_error": "In our tests on over 100 crystals, our DFT code's and VASP's mean charges of an element differed by 0.01 e in the median, and by about 0.3 e at most, in perchlorates, where our DFT code's match a calculation with all the electrons."}, "notes": ["A Bader charge is not an oxidation state: in a salt it's usually smaller, and in an alloy it also counts how the atoms share the space.", "Our own script averages the atoms' charges, and gives any maximum of the density on a bond between two like atoms of a non-metal or metalloid to those atoms.", "The values leave out spin–orbit coupling.", "The remaining notes are on the crystal's structure and ground state.", "The gap in r²SCAN+U may be too narrow, but a U on Mo or W can also open a gap in a crystal that is really a metal.", "The magnetic orders were compared without spin–orbit coupling, which is strong on W, and can change which is lowest.", "r²SCAN+U can choose the wrong magnetic order, or give one to a crystal that really has none."], "caution": "The crystal's structure or ground state is in some doubt; see the notes after the results.", "values": {"mean_charges_e": {"Ba": 1.79, "W": 2.72, "F": -0.75}, "mean_basin_volumes_Å3": {"Ba": 24.7, "W": 11.3, "F": 14.7}}, "structure": {"cell": {"a": 7.445, "b": 7.945, "c": 4.639, "beta": 114.5}, "sites": [["Ba", "2a", 0, 0, 0], ["W", "2b", 0, 0.5, 0], ["F", "4i", 0.2211, 0, 0.6411], ["F", "8j", 0.0964, 0.3255, 0.8072]], "relaxed_in": "r²SCAN+U (U = 3 eV on W)", "starting_structure": "a calculated one from the Alexandria database"}, "ground_state": {"method": "r²SCAN+U", "program": "our DFT code", "energy_above_hull_meV_per_atom": 68, "magnetic_order": "ferromagnetic", "kind_of_order_is_decided_in_this_method": false}, "notes_on_the_results": {"notes": ["The remaining notes are on the crystal's structure and ground state.", "The crystal lies 68 meV per atom above another structure of this formula, one built by analogy with a form of BaCrF₆, in space group C2/m too but with its atoms arranged differently.", "The magnetic order is undecided, since the lowest states are too close to rank with confidence.", "The gap depends on the order: in r²SCAN+U and on the same k-points, another state, with opposed spins and no net moment, has a gap that is 0.09 eV wider."]}, "run_times": {"this_property": ["Our DFT code, r²SCAN+U single point with Bader charges (8 atoms, 288 k-points, spin-polarised): 57 s on 4 vCPUs (AMD EPYC)."]}}